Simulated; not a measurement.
{"formula": "Sr4SeS3", "space_group": "C2/m", "property": "surface energy and band edges", "of": {"face": "(2 0 1)", "termination": "half a plane of Se, with Sr at 0.60 Å beneath it as cut"}, "method": {"name": "r²SCAN+rVV10 on a slab, with HSE06 for the band edges that are marked so", "program": "dft", "known_error": "In our tests on ten faces, ionisation energies were on average 0.4 eV off in HSE06 and 0.8 in r²SCAN, and up to 1.1 and 1.7 too low (MgO), and seven faces' affinities 0.3 and 0.4 eV off on average, and up to 0.9 and 1.2; the surface energy is untested."}, "notes": ["The band edges are the crystal's own, and leave out the face's states in the gap.", "The cut leaves half of one plane on each side, and a face that ends in a whole plane can have very different values.", "The cut breaks 8.3 Sr–S (3.00 to 3.04 Å) and 6.3 Sr–Se (3.07 to 3.08 Å) bonds per nm², for the two new faces together.", "The slab is bare and stoichiometric. A learned potential (PET-OMat) chose its cut and starting positions, from which r²SCAN+rVV10 relaxed it, with its middle held. A reconstruction may have been missed.", "The remaining notes are on the crystal's structure and ground state.", "The gap in r²SCAN+rVV10 is typically 20 to 30% too narrow, by our tests."], "structure": {"cell": {"a": 14.241, "b": 4.293, "c": 7.44, "beta": 100.04}, "sites": [["Sr", "4i", 0.1255, 0, 0.3804], ["Sr", "4i", 0.3714, 0, 0.129], ["Se", "2a", 0, 0, 0], ["S", "2d", 0, 0.5, 0.5], ["S", "4i", 0.2514, 0, 0.7491]], "relaxed_in": "r²SCAN+rVV10", "starting_structure": "a calculated one from the Materials Project", "slab": {"atoms": 80, "thickness_A": 23.4, "surface_cell": {"a": 8.59, "b": 11.36, "gamma": 100.9}}}, "values": {"surface_energy_J_per_m2": 0.84, "ionisation_energy_eV": 5.26, "electron_affinity_eV": 2.54, "ionisation_energy_hse06_eV": 5.57, "electron_affinity_hse06_eV": 2.3, "gap_at_face_eV": 2.18, "filled_surface_states_above_valence_top_eV": 0.54, "tensile_surface_stress_averaged_over_directions_N_per_m": 0.4, "outer_atoms_move_out_from_slab_middle_A": {"Se": 0.09}}, "ground_state": {"method": "r²SCAN+rVV10", "program": "dft", "energy_above_hull_meV_per_atom": 5, "magnetic_order": "none"}, "run_times": {"this_property": ["The learned potential PET-OMat, first guess at the structure, which DFT may not use (8 atoms): 9 s on 4 vCPUs (AMD EPYC).", "The learned potential PET-OMat, screening and relaxations of candidate slabs, 3 runs (at most 128 atoms): from 25 s (1 face) to 2.4 min (16 faces) on 16 vCPUs (AMD EPYC), summing to 3.4 min.", "r²SCAN+rVV10 relaxation in a fixed cell (32 atoms, 4 k-points, cell with vacuum, 4 steps): 3 s on one H100 GPU.", "r²SCAN+rVV10 relaxation in a fixed cell (32 atoms, 4 k-points, cell with vacuum, 4 steps): 12 s on 16 vCPUs (AMD EPYC).", "r²SCAN+rVV10 single point (32 atoms, 9 k-points, cell with vacuum): 15 s on 16 vCPUs (AMD EPYC).", "r²SCAN+rVV10 single point, 3 runs: from 11 s (8 atoms, 80 k-points) to 35 s (32 atoms, 10 k-points, cell with vacuum) on 4 vCPUs (Intel Xeon), summing to 60 s.", "r²SCAN+rVV10 relaxation in a fixed cell, 4 runs (4 k-points, cell with vacuum, 4 steps): from 22 s (48 atoms) to 57 s (80 atoms) on 16 vCPUs (AMD EPYC), summing to 2.3 min.", "r²SCAN+rVV10 single point, 7 runs: from 9 s (16 atoms, 36 k-points) to 48 s (80 atoms, 6 k-points, cell with vacuum) on 16 vCPUs (AMD EPYC), summing to 2.7 min.", "r²SCAN+rVV10 single point (32 atoms, 3 k-points, cell with vacuum): 22 s on 4 vCPUs (AMD EPYC).", "r²SCAN+rVV10 single point with band energies, 3 runs (cell with vacuum): from 48 s (48 atoms, 10 k-points, bands at 21 k-points) to 2.1 min (80 atoms, 6 k-points, bands at 17 k-points) on 16 vCPUs (AMD EPYC), summing to 3.8 min.", "r²SCAN+rVV10 single point with band energies, 2 runs (8 atoms, bands at 1 k-point): 7 s (48 k-points) and 7 s (36 k-points) on 4 vCPUs (AMD EPYC).", "HSE06 single point (8 atoms, 48 k-points): 13 s on 16 vCPUs (AMD EPYC).", "HSE06 single point, 3 runs (cell with vacuum): from 33 s (32 atoms, 3 k-points) to 96 s (48 atoms, 4 k-points) on 16 vCPUs (AMD EPYC), summing to 2.8 min.", "Together these used 4.3 vCPU-hours and 3 s of an H100.", "These runs were for 3 cuts of its faces together."]}}